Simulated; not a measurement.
{"material": "amorphous SiO₂/largely crystalline HfO₂ with an oxide layer of 50% Ba and 50% Ca", "family": "dipole layers between amorphous silica and largely crystalline hafnia", "design": {"dopant": "Ca", "codopant": "Ba", "share": 50}, "added_cations_1e14_per_cm2": {"Ba": 3.63, "Ca": 3.63}, "method": "Learned potentials made this structure. NEP89 quenched the two films, and PET-MAD relaxed them, and then, with every mass set to 25 u, melted the middle of the stack at 5000 K, held it at 3200 K for 4.5 ps, cooled it to 1400 K in 9 ps and then to 100 K, and relaxed it. r²SCAN at 500 eV (PAW, Γ point, dipole correction) then relaxed it for up to 12 steps, towards 0.12 eV/Å. Atoms tagged 0 stayed where the potentials put them, and those tagged 2 moved as one body. The undoped stacks' and crystalline oxides' values were calculated beforehand in the DFT code, with the same PAW files. A threshold shift is the vacuum step of a blank, which is the same stack with a layer of HfO₂, less this stack's.", "check_against_measurements": "This method missed its check: for six elements, differences between mean shifts were 0.32 V off, where 0.25 was allowed and predicting no change gives 0.44. That supports a large change's direction, and not its size. The other quantities are unchecked. No measured shift was compared for Ba. No measured shift was compared for Ca.", "limits": "There is no silicon channel, gate metal or fixed charge, and the layer was put at the interface by hand. The potentials have no explicit long-range electrostatics. PET-MAD's energies favour large dipoles more than r²SCAN's do, so it probably exaggerates differences between layers. The slab's free faces can set its gap. The melt's height is fixed by an assumed volume for each oxide, which the added thickness mostly repeats.", "note": "This is one small glass. Its step scatters from glass to glass by 0.6 to 1.2 V, depending on the layer, so only the mean of many is a prediction. A state's shares are as the DFT code divides it among the atoms, and another division would give other shares.", "zero_of_the_shifts": "The blank only adds HfO₂ to HfO₂, which should shift nothing, yet its vacuum step lies 0.26 ± 0.05 V from that of the stack with no layer, for an unknown cause. So the zero of these shifts is unsure by about that much, and those from the blank were mostly more negative than the measured ones.", "threshold_shift_of_all_cells_V": {"mean": -1.093, "standard_error": 0.077, "cells": 128, "mean_from_the_stack_with_no_layer": -0.828}, "r2SCAN": {"vacuum_step_hafnia_less_silica_eV": -0.286, "slab_gap_eV": 3.982, "highest_filled_state_shares": {"Si": 0.0, "O": 0.9, "Hf": 0.03, "Ba": 0.05, "Ca": 0.02}, "lowest_empty_state_shares": {"Si": 0.15, "O": 0.64, "Hf": 0.02, "Ba": 0.1, "Ca": 0.09}, "threshold_shift_V": -1.555, "largest_force_left_eV_per_angstrom": 0.074, "dopants": {"Ba": {"effective_coordination_number": 5.67, "oxygen_bond_angstrom": 2.694, "share_of_its_oxygens_on_Si": 0.58, "share_of_its_oxygens_on_Hf": 0.42}, "Ca": {"effective_coordination_number": 5.05, "oxygen_bond_angstrom": 2.384, "share_of_its_oxygens_on_Si": 0.28, "share_of_its_oxygens_on_Hf": 0.72}}, "Si_O_Si_bridges": 45, "oxygens_on_one_Si": 6, "O_O_bonds": 0}, "structure_from_the_learned_potentials": {"cell_angstrom": [10.5, 10.5, 29.0], "elements": "Si O O O O Si Si O O O Si O Si O O Si Si O Si Si O O O O O O O Si O O Si O O O O O O O Si O Si Si O O Si O Si O O O O Si O O O O Si O O O Si O O Si O O Si O O Si Si Si O O O O Hf O O Hf Hf O O O O O Hf O O O O O Hf O O O Hf O O O O O O Hf O O Hf Hf Hf O O O O O Hf O O Hf Hf Hf O O Hf O O Hf O O O O Hf Hf O O Hf O Hf O Hf Hf O Hf Hf O O O Ba O Ba Ca Ca Ba O O O Ba O Ca Ca O", "tags": "1111101001001000110101010100110100111100100110101001001000011110010110111121112112111211121211222122111121221212211111122222212121221122221222221111111111111111", "positions_angstrom": [[7.811, 2.801, 12.631], [5.775, 10.176, 12.506], [1.797, 8.288, 11.29], [8.59, 9.54, 12.661], [6.749, 2.712, 13.796], [1.683, 9.349, 5.888], [9.186, 6.835, 9.556], [3.358, 4.165, 8.483], [4.925, 0.256, 5.645], [8.78, 8.116, 10.466], [9.61, 0.079, 6.072], [5.833, 0.377, 8.112], [3.044, 1.825, 11.372], [0.012, 7.313, 8.764], [5.95, 8.423, 5.316], [5.747, 9.278, 8.382], [8.635, 2.208, 9.948], [1.606, 2.573, 11.315], [7.364, 8.308, 6.16], [3.102, 2.258, 14.272], [2.105, 6.207, 7.731], [0.28, 4.627, 12.297], [8.967, 1.576, 5.894], [8.997, 1.673, 12.905], [4.511, 8.769, 7.436], [5.622, 9.001, 9.964], [7.072, 8.589, 7.743], [4.584, 9.181, 5.842], [8.978, 0.703, 10.499], [2.869, 0.218, 11.606], [1.116, 0.447, 8.193], [3.766, 2.4, 12.701], [8.209, 4.13, 6.584], [3.106, 8.949, 5.164], [6.752, 7.733, 12.052], [2.688, 6.163, 12.66], [3.845, 3.46, 15.084], [3.316, 0.781, 14.911], [8.014, 2.541, 6.816], [8.266, 6.064, 8.484], [8.32, 8.08, 12.031], [0.682, 6.831, 7.359], [0.907, 7.991, 6.281], [8.316, 4.393, 12.925], [5.598, 8.901, 11.62], [1.533, 2.036, 8.178], [9.359, 0.335, 12.038], [8.243, 2.182, 8.388], [1.418, 4.901, 9.94], [2.145, 10.183, 7.199], [6.48, 2.259, 6.408], [1.57, 9.881, 11.138], [10.131, 0.107, 7.629], [10.202, 5.732, 6.703], [7.499, 2.758, 11.02], [7.892, 6.78, 5.991], [8.597, 5.654, 6.934], [3.987, 2.076, 7.218], [8.492, 9.428, 5.752], [9.193, 5.653, 10.666], [0.706, 3.823, 10.899], [3.453, 6.496, 10.049], [9.926, 3.16, 10.158], [5.31, 1.259, 6.849], [0.48, 10.253, 5.193], [3.635, 2.027, 9.869], [3.064, 2.584, 8.416], [1.204, 10.304, 9.647], [4.261, 8.054, 12.019], [2.675, 5.5, 9.051], [3.008, 7.174, 11.493], [9.366, 5.419, 12.234], [4.302, 9.018, 16.31], [5.677, 5.662, 18.035], [2.007, 9.303, 22.022], [0.616, 9.265, 16.379], [7.393, 9.404, 18.444], [5.197, 8.169, 18.562], [9.005, 9.303, 22.02], [3.815, 9.617, 18.155], [1.909, 6.567, 19.621], [3.757, 8.977, 23.835], [3.766, 5.804, 20.154], [7.322, 7.93, 19.881], [0.312, 0.206, 20.078], [2.002, 1.33, 21.82], [0.159, 4.207, 18.087], [0.19, 5.363, 20.072], [1.608, 2.817, 17.646], [5.506, 4.051, 22.02], [8.929, 2.971, 18.053], [9.007, 4.055, 22.024], [5.619, 6.668, 19.792], [7.041, 8.649, 16.563], [3.756, 1.284, 23.775], [0.255, 6.536, 23.785], [3.758, 10.416, 22.304], [8.774, 5.587, 18.147], [7.256, 6.535, 23.78], [2.007, 4.054, 22.019], [0.302, 7.881, 19.906], [5.65, 0.282, 18.082], [3.831, 0.093, 20.128], [5.47, 1.441, 19.73], [0.259, 3.725, 23.834], [7.27, 0.152, 20.179], [5.506, 7.83, 23.41], [0.255, 10.418, 22.305], [7.284, 4.135, 18.485], [7.255, 3.725, 23.836], [0.259, 2.738, 19.792], [0.255, 8.978, 23.834], [9.004, 1.331, 21.824], [3.872, 2.615, 19.309], [5.525, 7.17, 16.54], [6.931, 6.099, 15.486], [4.052, 6.441, 15.462], [9.042, 1.577, 19.644], [9.06, 6.823, 19.723], [9.005, 7.831, 23.411], [9.007, 6.582, 21.826], [3.757, 6.534, 23.782], [5.505, 2.579, 23.41], [5.504, 1.33, 21.824], [0.256, 1.284, 23.777], [1.982, 1.713, 19.523], [7.254, 8.976, 23.835], [2.371, 8.266, 18.602], [5.504, 6.578, 21.827], [9.025, 0.193, 18.17], [9.006, 2.579, 23.41], [2.005, 7.832, 23.414], [7.119, 2.662, 19.837], [7.207, 5.386, 20.222], [0.256, 5.17, 22.311], [5.507, 9.301, 22.018], [3.757, 5.168, 22.309], [7.257, 1.284, 23.781], [0.392, 9.337, 18.404], [7.257, 5.167, 22.309], [2.005, 6.582, 21.829], [2.006, 2.58, 23.406], [7.257, 10.418, 22.307], [3.756, 3.726, 23.834], [9.136, 8.202, 18.154], [1.515, 2.529, 14.336], [2.552, 8.67, 14.646], [0.4, 10.36, 12.156], [1.644, 5.023, 14.823], [1.133, 1.142, 16.116], [8.847, 7.128, 16.235], [5.181, 5.178, 13.553], [1.798, 5.487, 17.95], [2.068, 0.296, 18.065], [6.306, 3.328, 17.011], [5.931, 0.409, 15.025], [10.052, 4.674, 16.13], [7.931, 3.994, 15.497], [3.934, 3.985, 17.384], [9.165, 6.914, 12.897]]}, "structure_after_r2SCAN": {"cell_angstrom": [10.5, 10.5, 29.0], "elements": "Si O O O O Si Si O O O Si O Si O O Si Si O Si Si O O O O O O O Si O O Si O O O O O O O Si O Si Si O O Si O Si O O O O Si O O O O Si O O O Si O O Si O O Si O O Si Si Si O O O O Hf O O Hf Hf O O O O O Hf O O O O O Hf O O O Hf O O O O O O Hf O O Hf Hf Hf O O O O O Hf O O Hf Hf Hf O O Hf O O Hf O O O O Hf Hf O O Hf O Hf O Hf Hf O Hf Hf O O O Ba O Ba Ca Ca Ba O O O Ba O Ca Ca O", "tags": "1111101001001000110101010100110100111100100110101001001000011110010110111121112112111211121211222122111121221212211111122222212121221122221222221111111111111111", "positions_angstrom": [[7.812, 2.79, 12.577], [5.816, 10.2, 12.425], [1.818, 8.302, 11.251], [8.617, 9.52, 12.651], [6.738, 2.737, 13.723], [1.683, 9.349, 5.888], [9.188, 6.833, 9.555], [3.358, 4.165, 8.483], [4.925, 0.256, 5.645], [8.771, 8.108, 10.459], [9.61, 0.079, 6.072], [5.833, 0.377, 8.112], [3.089, 1.816, 11.319], [0.012, 7.313, 8.764], [5.95, 8.423, 5.316], [5.747, 9.278, 8.382], [8.651, 2.187, 9.938], [1.652, 2.564, 11.223], [7.364, 8.308, 6.16], [3.167, 2.324, 14.144], [2.105, 6.207, 7.731], [0.308, 4.608, 12.271], [8.967, 1.576, 5.894], [8.99, 1.658, 12.875], [4.511, 8.769, 7.436], [5.634, 8.967, 9.945], [7.072, 8.589, 7.743], [4.584, 9.181, 5.842], [8.998, 0.678, 10.474], [2.89, 0.216, 11.59], [1.116, 0.447, 8.193], [3.857, 2.443, 12.584], [8.209, 4.13, 6.584], [3.106, 8.949, 5.164], [6.759, 7.726, 12.049], [2.703, 6.136, 12.541], [3.904, 3.521, 14.946], [3.356, 0.851, 14.782], [8.014, 2.541, 6.816], [8.266, 6.064, 8.484], [8.329, 8.062, 12.03], [0.682, 6.831, 7.359], [0.907, 7.991, 6.281], [8.337, 4.369, 12.85], [5.622, 8.901, 11.596], [1.533, 2.036, 8.178], [9.368, 0.319, 12.019], [8.243, 2.182, 8.388], [1.412, 4.911, 9.922], [2.145, 10.183, 7.199], [6.48, 2.259, 6.408], [1.584, 9.893, 11.126], [10.131, 0.107, 7.629], [10.202, 5.732, 6.703], [7.492, 2.728, 10.974], [7.892, 6.78, 5.991], [8.597, 5.654, 6.934], [3.987, 2.076, 7.218], [8.492, 9.428, 5.752], [9.226, 5.646, 10.646], [0.725, 3.811, 10.879], [3.482, 6.523, 9.987], [9.939, 3.143, 10.148], [5.31, 1.259, 6.849], [0.48, 10.253, 5.193], [3.684, 1.984, 9.818], [3.064, 2.584, 8.416], [1.206, 10.305, 9.638], [4.273, 8.071, 11.979], [2.675, 5.5, 9.051], [3.031, 7.189, 11.43], [9.4, 5.402, 12.211], [4.387, 9.093, 16.048], [5.768, 5.762, 17.774], [2.087, 9.416, 21.727], [0.69, 9.389, 16.123], [7.485, 9.5, 18.154], [5.245, 8.273, 18.299], [9.085, 9.416, 21.726], [3.887, 9.73, 17.883], [1.984, 6.678, 19.33], [3.837, 9.09, 23.54], [3.834, 5.897, 19.843], [7.397, 8.037, 19.577], [0.384, 0.318, 19.788], [2.082, 1.444, 21.526], [0.202, 4.318, 17.854], [0.265, 5.471, 19.776], [1.66, 2.94, 17.397], [5.586, 4.165, 21.726], [8.97, 3.07, 17.761], [9.087, 4.168, 21.729], [5.685, 6.781, 19.514], [7.122, 8.715, 16.288], [3.835, 1.397, 23.48], [0.335, 6.65, 23.49], [3.837, 10.529, 22.009], [8.823, 5.677, 17.89], [7.336, 6.648, 23.485], [2.087, 4.168, 21.724], [0.38, 7.988, 19.636], [5.737, 0.374, 17.787], [3.938, 0.185, 19.833], [5.552, 1.546, 19.434], [0.338, 3.838, 23.539], [7.358, 0.256, 19.871], [5.586, 7.944, 23.116], [0.335, 10.531, 22.01], [7.339, 4.229, 18.273], [7.334, 3.838, 23.541], [0.3, 2.851, 19.523], [0.335, 9.092, 23.539], [9.084, 1.444, 21.529], [3.934, 2.71, 19.067], [5.591, 7.253, 16.29], [6.969, 6.13, 15.255], [4.109, 6.498, 15.262], [9.104, 1.672, 19.364], [9.132, 6.937, 19.443], [9.085, 7.944, 23.116], [9.087, 6.696, 21.532], [3.837, 6.648, 23.488], [5.585, 2.693, 23.115], [5.583, 1.443, 21.529], [0.335, 1.398, 23.482], [2.04, 1.824, 19.258], [7.334, 9.09, 23.54], [2.448, 8.371, 18.32], [5.584, 6.691, 21.532], [9.112, 0.302, 17.872], [9.086, 2.693, 23.115], [2.085, 7.945, 23.119], [7.206, 2.768, 19.622], [7.281, 5.509, 19.947], [0.336, 5.283, 22.016], [5.587, 9.415, 21.724], [3.837, 5.282, 22.014], [7.336, 1.397, 23.486], [0.48, 9.432, 18.14], [7.336, 5.28, 22.014], [2.084, 6.696, 21.535], [2.086, 2.693, 23.112], [7.337, 10.531, 22.012], [3.836, 3.839, 23.539], [9.228, 8.299, 17.865], [1.583, 2.597, 14.135], [2.593, 8.756, 14.455], [0.417, 10.368, 12.145], [1.733, 5.097, 14.732], [1.153, 1.24, 15.894], [8.907, 7.153, 15.969], [5.231, 5.187, 13.395], [1.815, 5.626, 17.642], [2.143, 0.41, 17.806], [6.295, 3.348, 16.886], [5.973, 0.482, 14.948], [10.076, 4.789, 15.878], [7.973, 4.013, 15.373], [4.018, 4.096, 17.197], [9.189, 6.896, 12.876]]}, "run_times": ["melt and quench of 2 cells with the learned potential PET-MAD, 64 runs (160 atoms): 1,966 to 6,242 s each on 4 vCPUs (AMD EPYC, Intel Xeon).", "r²SCAN relaxation, 128 runs (160 atoms): 118 to 1,112 s each on 16 vCPUs (AMD EPYC, Intel Xeon).", "HSE06 single point, 4 runs (160 atoms): 519 to 1,405 s each on 16 vCPUs (AMD EPYC, Intel Xeon)."]}